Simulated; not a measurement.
{"series": "Exchange of hydroxide, oxide or water for Cl⁻, and a proton, to give Ge(IV) with 3 × chloride, at a net charge of q", "what_changes": "the net charge q, by protons", "about": "These values are gathered from the members' own records, and the series may have further members that aren't given here. A pair of members is compared in the methods that have both. The methods disagree on it if two put it in opposite orders, each by more than any stated margin, and it's otherwise too close to tell if one is within that margin. Signs are counted likewise. A percentage is null where the mean size is within the margin. Agreement between methods doesn't show that they're right.", "quantities": [{"quantity": "log₁₀ K of exchange, with no outer waters", "methods_and_checks": ["Single points in def2-TZVPD and SMD water, with any CCSD(T) in a local approximation (DLPNO) and near its basis limit, on B3LYP-D4's structures and vibrations of the lowest forms that a learned potential proposed, at 25 °C. Each species' form was chosen by ωB97M-V, allowing for outer waters, and so needn't be its lowest without them, or in another method. We found too few measured constants of this sort to check it. As a rough guide, this is the check of our binding constants. Against 553 binding constants that were measured, or follow from measured constants, ωB97M-V's values with no outer waters were 9.3 powers of ten off on average (185% of their mean size), with a mean error of +9.3."], "members": [{"member": "q = 0", "note": "[GeCl₂(OH)₂(H₂O)] + Cl⁻ + H⁺ ⇌ [GeCl₃(OH)] + 2 H₂O. Its record lists a doubt.", "ωB97M-V": 4.1, "PBE0-D3(BJ)": 8.1, "r²SCAN-D4": 5.4, "LC-ωPBE-D3(BJ)": 8.4, "CCSD(T)": 8.9}, {"member": "q = −1", "note": "[GeCl₂(OH)₃]⁻ + Cl⁻ + H⁺ ⇌ [GeCl₃(OH)₂]⁻ + H₂O.", "ωB97M-V": 1.8, "PBE0-D3(BJ)": 5.4, "r²SCAN-D4": 3.9, "LC-ωPBE-D3(BJ)": 4.9, "CCSD(T)": 4.5}], "agreement": {"margin": 0.5, "all methods": {"on_each_member's_sign": {"agree": 2, "disagree": 0}, "on_each_pair's_order": {"agree": 1, "disagree": 0}}, "PBE0-D3(BJ) against ωB97M-V": {"on_each_member's_sign": {"agree": 2, "disagree": 0}, "on_each_pair's_order": {"agree": 1, "disagree": 0}, "mean_difference": 3.8, "mean_absolute_difference_as_percent_of_the_mean_size": 128.8, "mean_absolute_difference_in_changes_between_members_as_percent_of_their_mean_size": 17.4}, "r²SCAN-D4 against ωB97M-V": {"on_each_member's_sign": {"agree": 2, "disagree": 0}, "on_each_pair's_order": {"agree": 1, "disagree": 0}, "mean_difference": 1.7, "mean_absolute_difference_as_percent_of_the_mean_size": 57.6, "mean_absolute_difference_in_changes_between_members_as_percent_of_their_mean_size": 34.8}, "LC-ωPBE-D3(BJ) against ωB97M-V": {"on_each_member's_sign": {"agree": 2, "disagree": 0}, "on_each_pair's_order": {"agree": 1, "disagree": 0}, "mean_difference": 3.7, "mean_absolute_difference_as_percent_of_the_mean_size": 125.4, "mean_absolute_difference_in_changes_between_members_as_percent_of_their_mean_size": 52.2}, "CCSD(T) against ωB97M-V": {"on_each_member's_sign": {"agree": 2, "disagree": 0}, "on_each_pair's_order": {"agree": 1, "disagree": 0}, "mean_difference": 3.75, "mean_absolute_difference_as_percent_of_the_mean_size": 127.1, "mean_absolute_difference_in_changes_between_members_as_percent_of_their_mean_size": 91.3}}}, {"quantity": "the product's shortest bond from the centre to that ligand, in Å", "methods_and_checks": ["B3LYP-D4 in C-PCM water, with no outer waters. Each species' form was chosen by ωB97M-V, allowing for outer waters, and so needn't be its lowest without them, or in another method."], "members": [{"member": "q = 0", "note": "In [GeCl₃(OH)].", "B3LYP-D4": 2.142}, {"member": "q = −1", "note": "In [GeCl₃(OH)₂]⁻.", "B3LYP-D4": 2.209}]}]}